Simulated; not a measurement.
{"molecule": "SiMe2F2", "what": "The cross section and rate for the ionisation of difluorodimethylsilane by electrons, with its polarisability, in the gas", "formula": "C2H6F2Si", "ligands": {"Me": "methyl"}, "about": "Each species is calculated as one molecule in vacuum, in its lowest form found. Molecules are chosen to fill series, and some have never been made.", "series": ["The ions of MMe2F2, in the gas", "The ions of SiF2X2, in the gas", "The ions of SiMe2X2, in the gas", "The ions of SiMeₙF2, in the gas", "The ions of SiMe₄₋ₙFₙ, in the gas", "The ions of SiMe2Fₙ, in the gas"], "method": {"structure": "The lowest form found of the neutral, a singlet, from starts that the learned potential OrbMol-v2 proposed. It was relaxed in ωB97X-D3(BJ), in PySCF.", "cross_section": "The binary-encounter-Bethe (BEB) model of Kim and Rudd (Phys. Rev. A 50, 3954), a formula with no fitted constant, on the binding and kinetic energies of Hartree–Fock orbitals from PySCF 2.15.1. Those are in def2-TZVP. The level with the largest share (97%) of the orbital that ωB97X-D3(BJ)'s ion lacks is moved to ωB97M-V's vertical ionisation energy, as is any that lies above that, and the others keep Hartree–Fock's energies, which are often too deep. The rates depend strongly on those levels, so they're rougher than the peak. It's the total over all the ions that a collision gives, but leaves out excitation followed by autoionisation. Orbitals of like energies are listed together. Atoms beyond Ne have that basis uncontracted, and SBKJC core potentials, after Huo and Kim (Chem. Phys. Lett. 319, 576). Ionisation from those cores is left out.", "on_G₀W₀'s_levels": "The same sum, on ωB97X-D3(BJ)'s orbitals in that basis, with their binding energies from PySCF's G₀W₀ (density-fitted, by analytic continuation), and with no level moved. Each estimates a band of the photoelectron spectrum, without spin–orbit coupling, though beyond about 20 eV a real band often breaks up into satellites. Levels that DFT puts deeper than 40 eV only keep DFT's energies, and are marked so. A level's make-up is Löwdin's, in the free atoms' orbitals.", "dipole_and_polarisability": "ωB97M-V without its VV10 term, in PySCF, with all electrons in x2c-TZVPPall and diffuse functions. The polarisability is the electronic part alone, from the dipole in small static fields."}, "checks_against_measurements": ["On 13 measured peak cross sections of main-group molecules (etchants, CO2 and halides of Si, Ga, Ge and Sn), BEB on Hartree–Fock's levels is off by a mean of 1.54 Å² (20.6%), and it misses the limits that were set beforehand (20% in values, 50% in their differences, and 85% of those with the right sign). Its mean signed error is -9.8%, and its largest is 3.71 Å². Its differences between related molecules are 38% off, and 10 of the 11 that are clearly not zero have the right sign. On those 13, BEB on G₀W₀'s levels is off by 22.7%, and misses the limits too. On 7 more (alcohols, oxides of nitrogen and C2H2), which are too few to judge, the two are off by 12.5% and 20.6%, or 16.1% and 19.5% with a rough value for SiMe4.", "The rates, and the cross sections away from the peak, aren't checked.", "On 240 measured photoelectron bands up to 20 eV, of 50 small closed-shell molecules with no metal (matched in order), G₀W₀ is off by a mean of 0.24 eV (1.6%) and at most 1.0 eV, which passes the limit of 3% that was set beforehand. On 58 measured first bands of closed shells, many with heavy atoms, G₀W₀ is off by a mean of 0.15 eV (1.3%) and at most 0.5 eV, which passes the limit of 3% that was set beforehand. Radicals' aren't checked.", "On 16 measured polarisabilities (of hydrides, halides, three metallocenes and OsO4), ωB97M-V is off by a mean of 0.31 Å³ (3.6%), which passes the limit of 6% that was set beforehand, as do its trends. It had no case like this one, so this counts as unchecked."], "vertical_ionisation_energy_eV": {"ωB97M-V": 11.35, "PBE0-D3(BJ)": 11.14, "r²SCAN-D4": 10.92, "B2GP-PLYP-D3(BJ)": 11.39, "CCSD(T)": 11.56}, "Hartree–Fock_orbitals_[binding_eV,kinetic_eV,electrons]": [[12.4, 34.0, 2, "moved to the ionisation energy"], [14.6, 37.0, 2], [15.2, 28.9, 4], [15.5, 30.0, 2], [15.9, 26.5, 2], [17.3, 83.4, 2], [17.7, 80.9, 2], [18.4, 73.3, 4], [19.2, 77.8, 2], [20.9, 66.5, 2], [25.8, 33.2, 2], [26.6, 31.5, 2], [43.1, 102.5, 4], [305.2, 435.8, 4], [715.2, 1013.4, 4]], "BEB_cross_section_Å²": {"12 eV": 0.0606, "15 eV": 0.367, "20 eV": 2.04, "30 eV": 5.32, "50 eV": 8.46, "70 eV": 9.45, "100 eV": 9.59, "200 eV": 8.07, "500 eV": 4.97, "1000 eV": 3.08}, "its_peak": {"eV": 88, "Å²": 9.64}, "BEB_rate_coefficient_for_Maxwellian_electrons_m³_per_s": {"kT = 2 eV": {"value": 6.9e-17, "with_the_methods'_highest_and_lowest_ionisation_energies": [6.4e-17, 8.4e-17]}, "kT = 3 eV": {"value": 8.2e-16, "with_the_methods'_highest_and_lowest_ionisation_energies": [7.8e-16, 9.1e-16]}, "kT = 5 eV": {"value": 7.4e-15, "with_the_methods'_highest_and_lowest_ionisation_energies": [7.2e-15, 7.8e-15]}, "kT = 10 eV": {"value": 5e-14, "with_the_methods'_highest_and_lowest_ionisation_energies": [5e-14, 5.2e-14]}}, "on_G₀W₀'s_levels": {"G₀W₀_levels_[binding_eV,kinetic_eV,electrons,make-up]": [[11.7, 38.8, 2, "65% C 2p"], [13.7, 45.9, 2, "50% C 2p, 29% F 2p"], [14.4, 35.0, 2, "51% C 2p, 34% H 1s"], [14.5, 43.2, 2, "41% C 2p, 30% H 1s"], [14.7, 64.4, 2, "60% F 2p, 23% C 2p"], [15.1, 32.1, 2, "54% C 2p, 29% H 1s"], [15.3, 54.6, 2, "47% F 2p, 31% C 2p"], [15.7, 67.7, 2, "73% F 2p"], [16.4, 64.0, 4, "72% F 2p"], [17.3, 75.5, 2, "84% F 2p"], [18.9, 63.0, 2, "66% F 2p"], [23.0, 34.1, 2, "52% C 2s, 36% H 1s"], [23.6, 32.2, 2, "49% C 2s, 33% H 1s"], [37.1, 102.7, 4, "86% F 2s"], [279.3, 435.4, 4, "99% C 1s", "DFT's"], [673.4, 1012.8, 4, "100% F 1s", "DFT's"]], "BEB_cross_section_Å²": {"12 eV": 0.0232, "15 eV": 0.397, "20 eV": 2.45, "30 eV": 6.02, "50 eV": 9.38, "70 eV": 10.4, "100 eV": 10.6, "200 eV": 8.89, "500 eV": 5.46, "1000 eV": 3.37}, "its_peak": {"eV": 88, "Å²": 10.6}, "BEB_rate_coefficient_for_Maxwellian_electrons_m³_per_s": {"kT = 2 eV": 7.2e-17, "kT = 3 eV": 9.2e-16, "kT = 5 eV": 8.5e-15, "kT = 10 eV": 5.7e-14}, "agreement": "Its first level, at 11.70 eV, is 3% above ωB97M-V's vertical ionisation energy. Its peak is 10% above that on Hartree–Fock's levels, and its rate at kT = 3 eV is 12% above theirs."}, "in_ωB97M-V": {"dipole_moment_D": 2.36, "mean_polarisability_Å³": 7.29}, "atoms_in_ωB97X-D3(BJ)_Å": "Si 0.000 0.000 0.000; C 0.252 0.071 -1.828; H -0.334 -0.704 -2.330; H 1.305 -0.082 -2.076; H -0.055 1.043 -2.224; C -1.736 0.252 0.577; H -2.111 1.229 0.264; H -2.396 -0.516 0.165; H -1.790 0.198 1.668; F 0.519 -1.418 0.535; F 0.937 1.100 0.691", "run_times": ["ωB97X-D3(BJ) relaxations of a neutral species, with its vibrations, and its single points in four functionals and with spin–orbit coupling, and its ions at that structure, its Hartree–Fock orbitals and its dipole in small fields, in PySCF (11 atoms): 468 s on 4 vCPUs (AMD EPYC).", "ωB97X-D3(BJ) single points of a neutral and its cation, with the neutral's Hartree–Fock orbitals and G0W0 levels, in PySCF (11 atoms): 31 s on 4 vCPUs (AMD EPYC)."]}